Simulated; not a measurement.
{"formula": "Li4CdAl3", "space_group": "P-4m2", "property": "optical response and colour of a metal", "method": {"name": "r²SCAN", "program": "dft", "known_error": "In our tests on 21 metals, its reflectance near 633 nm missed the measured one by 4 percentage points in the median, but by 19 to 28 in copper, TiN and AuAl₂, and in an earlier test by 38 in VN."}, "notes": ["The spectrum is that of independent particles, without local fields or spin–orbit coupling. The free electrons' damping isn't calculated, but taken as 0.1 eV. The transitions between bands are smeared by 0.1 eV, and their lifetimes, which would smooth peaks and dips, are left out.", "A reflectance is a flat surface's at normal incidence, and the colour is that of its mirror reflection in daylight. They and ε are means over polarisations. The film is free-standing and has that mean ε, and the sunlight is AM1.5G. The sphere is far smaller than the wavelength, and a value for a range is a mean over photon energy.", "The lowest plasmon is taken as the first energy at which ε₁ rises through zero with an ε₂ under 2, or under 5 if that zero is sharp. The strongest peak of energy loss can lie far higher."], "structure": {"cell": {"a": 4.502, "c": 6.453}, "sites": [["Li", "1a", 0, 0, 0], ["Li", "1c", 0.5, 0.5, 0.5], ["Li", "2g", 0, 0.5, 0.251], ["Cd", "1b", 0.5, 0.5, 0], ["Al", "1d", 0, 0, 0.5], ["Al", "2g", 0, 0.5, 0.7446]], "relaxed_in": "r²SCAN", "starting_structure": "a calculated one from the Open Quantum Materials Database"}, "values": {"unscreened_plasma_energy_of_free_electrons_eV": 5.18, "least_unscreened_plasma_energy_over_polarisations_eV": 4.96, "polarisation_of_plasmon_and_onset": "none, as they are those of the mean ε", "lowest_plasmon_eV": 1.37, "interband_onset_eV": null, "width_of_clear_window_above_plasmon_eV": 0.0, "reflectance_percent": {"450 nm": 61, "550 nm": 53, "633 nm": 50, "650 nm": 48}, "permittivity_at_633_nm": {"ε1": 16, "ε2": 21}, "interband_ε2": {"0.5 eV": 38, "0.75 eV": 25, "1 eV": 7.9, "1.25 eV": 4.0, "1.5 eV": 4.1, "2 eV": 22, "3 eV": 28, "5 eV": 2.8}, "colour_CIELAB": {"L*": 78, "a*": 0, "b*": -7, "C*": 7}, "sunlight_absorbed_by_an_opaque_piece_percent": 43, "daylight_through_a_10_nm_film_percent": 16, "width_of_hyperbolic_range_eV": 0.0, "absorption_of_a_small_sphere_in_water_um2_per_um3": {"400 to 700 nm": 7.9, "700 to 1350 nm": 9.1}, "mean_interband_ε2_from_800_to_2500_nm": 14}, "ground_state": {"method": "r²SCAN", "program": "dft", "energy_above_hull_meV_per_atom": 0, "magnetic_order": "none"}, "notes_on_the_results": {"notes": ["The free electrons' plasma energy is 5.18 eV (5.3 across c and 5.0 along c). With the transitions between bands, the lowest plasmon lies at 1.37 eV, where the mean ε₁ rises through zero and ε₂, with the free electrons' part, is 4.9. With such a loss a zero counts only if its width is under a fifth of its energy, and this one's width is 0.21 eV, which depends on the assumed damping. By axis, the lowest plasmons are: 1.37 eV across c and 1.35 eV along c.", "Up to 8 eV, the mean ε₂ of the transitions between bands has a local peak of 31 at 2.8 eV. It is already over 1 at 0.3 eV, the lowest energy that is looked at, so no onset is given. It is over 1 at the plasmon, so no clear window, in which it would stay under 1, opens there.", "Between 0.5 and 5 eV, a small sphere of it in water absorbs with its most prominent peak at 1.30 eV, where its cross-section for each volume is 27 μm² per μm³ and ε is −3.5 + 5.1i for the polarisation that absorbs most. By 5 eV that cross-section has risen further, to 84. The sphere's plasmon needs ε₁ near −3.5 and a small ε₂.", "From 2.68 eV to 2.73 eV, ε₁ is negative for one polarisation and positive for another. But to count as hyperbolic it has to be larger in size than ε₂ in both, and no such range is 0.05 eV wide. Within that stretch it comes nearest at 2.70 eV, where ε is 0.88 + 30i across c and −0.67 + 32i along c."]}, "run_times": {"this_property": ["r²SCAN single point with independent-particle optics (8 atoms, 490 k-points, 245-point k-mesh for the optics, 61 bands, k·p interpolation between the k-points): 52 s on 4 vCPUs (Intel Xeon)."]}}